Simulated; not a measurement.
{"film": "amorphous InGaZnO₄", "guest": "Sc", "charge": "+3", "method": "Plane-wave PAW DFT in our DFT code, at Γ, in fixed periodic cells with one added atom of the guest. Many starts were proposed by a learned potential, and r²SCAN found every structure here, with a cutoff of 330 eV, coarse grids and a held total spin. Energies are single points at those structures, with a free spin and the program's search for lower electronic states, in r²SCAN, r²SCAN+rVV10 and PBEsol at 570 eV, and in HSE06 and DD-PBE0 at 510 eV. (The cutoffs are smooth, and the program's warnings quote their upper ends, 10% higher.) Another method may prefer another site, spin or path than r²SCAN's. DD-PBE0 is PBE0 with 1/ε∞ of exact exchange, here 0.25. A full shell with a wide gap was tested for a magnetic state only in r²SCAN. There is no spin–orbit coupling, and no thermal or zero-point term. A cell's highest filled and lowest empty Kohn–Sham levels are given where they lie at the guest, shifted for its images, which can put them outside the gap.", "cells": "The film is modelled by 6 periodic cells, with no surface, which were chosen from 8 for a low energy and a wide gap. First the learned potential PET-MAD-S 1.6 quenched them from the melt at a median rate of about 60 K/ps, with springs to keep hot anions from pairing. r²SCAN, in an earlier build of our DFT code, then aged each by keeping whichever of over 100 local disturbances lowered it, and r²SCAN+rVV10 relaxed it to zero stress. This record uses 3 of them.", "check_against_measurements": "This film and charge haven't been checked. In the method's main check, which it missed, singly charged ions' barriers in SiO₂ and As₂Se₃ were about a quarter too low. Six looser comparisons were from 56% too low to 31% too high, and four disputed or doubtful measurements were missed by factors of 2 to 9.", "known_errors": "Cells' barriers scatter by a median 21% of their mean. A missed chain leaves a barrier too high, and a missed site too low. Searched twice as hard from another seed, 11 barriers under 2.8 eV moved by a mean of 7% (37% at worst). Higher ones are usually too high: 11 moved by a mean of 12% (39% at worst), mostly downwards. The RPA, at r²SCAN's structures, differed from 113 full shells' barriers by a mean of 4%, and VASP's r²SCAN from 14 barriers by 1%. In cells four times as large, 9 barriers at charge +1 moved by a mean of 1.4%, and 3 other saddles weren't found again. Real films have rarer and deeper traps, and other defects, than a few small cells do.", "film_alone": {"atoms_in_a_cell": {"Ga": 15, "In": 15, "O": 60, "Zn": 15}, "density_g_per_cm3": 6.12, "r²SCAN_permittivity_at_Γ_as_a_median_of_three_cells": {"static": 12.6, "optical": 3.97}, "gap_at_Γ_eV": {"r²SCAN": 1.51, "r²SCAN+rVV10": 1.47, "PBEsol": 0.96, "HSE06": 2.66, "DD-PBE0": 3.38}}, "definitions": "A cell's barrier is the highest top on the lowest chain of hops found that takes the guest from its lowest site to a site at least 10 Å away, and counts from the lowest site. The search, in r²SCAN, pulled the guest from the low sites in many directions, ran elastic bands between some of them, converged the saddles that mattered, and relaxed to both sides of each. The other methods were run only at the first site and r²SCAN's one or two highest tops, so they can miss their own highest. It's that atom's own barrier, with no field and no other defect. The charge is the whole cell's, and the barrier has no correction for its images. The film's strain energy is that of its atoms as they stand, with the guest taken away, over the untouched film. Its lasting change compares the last site with the first, each emptied and relaxed. Two of the film's atoms count as bonded up to 0.33 Å over their covalent radii's sum, unless both are Si, Ge, B or P and they share two or more N, O or C neighbours. A bond is listed as broken or made only if their distance also changes by over 0.5 Å, and a metal's contacts with metals, Si or Ge aren't listed.", "this_charge's_mean_energy_over_the_stablest_at_mid-gap_eV": {"r²SCAN": 0.0, "HSE06": 0.0}, "mean_barrier_eV": {"r²SCAN": 3.06, "r²SCAN+rVV10": 3.05, "PBEsol": 2.82, "HSE06": 3.16, "DD-PBE0": 3.17}, "methods_spread_percent_of_r²SCAN's": 11, "methods_agree_on_the_cells'_order": true, "rates": {"about": "log₁₀ of the rate a second of such a move, from each method's mean barrier, with an assumed prefactor of 10¹³ a second, no field, and the film and the charge unchanged. An error of 0.2 eV is 1.5 powers of ten at 400 °C.", "100 °C": {"r²SCAN": -28.3, "r²SCAN+rVV10": -28.2, "PBEsol": -25.1, "HSE06": -29.7, "DD-PBE0": -29.8, "r²SCAN's_slowest_and_fastest_cells": [-32.9, -24.9]}, "400 °C": {"r²SCAN": -9.9, "r²SCAN+rVV10": -9.8, "PBEsol": -8.1, "HSE06": -10.7, "DD-PBE0": -10.7, "r²SCAN's_slowest_and_fastest_cells": [-12.4, -8.0]}}, "by_cell": {"cell 1": {"search": "6 paths that a learned potential proposed, 522 pulls and 41 bands met 178 sites and 36 converged saddles, in 18,154 force calls, of which the last 3,730 gained little or nothing.", "barrier_eV": {"r²SCAN": 2.99, "r²SCAN+rVV10": 2.96, "PBEsol": 2.77, "HSE06": 3.15, "DD-PBE0": 3.15}, "r²SCAN": {"lowest_site": {"film's_bonds_changed": {"broken": {"Ga–O": 1, "In–O": 4}, "made": {"Ga–O": 1, "In–O": 3}}, "neighbours_Å": "O 1.99, O 2.10, O 2.14, O 2.19, O 2.19, O 2.22", "guest's_Bader_charge_e": 2.12, "cell's_moment_μB": 0, "film's_strain_energy_eV": 6.31, "atoms_within_3.6_Å_of_the_guest_xyz": "O -0.93 -0.69 -1.61; O -1.21 1.59 0.64; O 1.91 0.60 0.76; O -0.74 -1.39 1.52; O 0.57 1.67 -1.31; O 1.22 -1.80 -0.44; O 0.53 0.56 3.06; Ga -1.01 2.69 -1.33; Ga 0.64 -2.98 0.88; Zn 2.00 2.49 -0.10; Zn 1.31 0.78 -2.84; Zn 0.15 -2.27 -2.32; Ga -2.62 -0.12 -1.92; In 3.04 -1.11 0.40; In -0.21 2.38 2.30; Zn -2.63 -1.71 1.27; O -3.46 -0.39 -0.14; Ga -0.63 -1.04 3.36"}, "highest_top": {"distance_from_the_lowest_site_Å": 2.2, "film's_bonds_changed_since_then": {"broken": {"Ga–O": 5, "In–O": 7, "Zn–O": 4}, "made": {"Ga–O": 3, "In–O": 7, "Zn–O": 3}}, "neighbours_Å": "O 2.07, O 2.11, O 2.11, O 2.14, O 2.16, O 2.16", "guest's_Bader_charge_e": 2.14, "cell's_moment_μB": 0, "film's_strain_energy_eV": 10.19, "atoms_within_3.6_Å_of_the_guest_xyz": "O 0.84 -1.88 0.14; O 0.15 2.10 -0.18; O 0.55 -0.28 -2.02; O -2.05 0.37 -0.51; O -0.88 -0.76 1.81; O 1.74 0.57 1.16; In 0.98 -2.28 -1.86; Ga -2.01 1.17 -2.15; In -2.29 0.74 2.22; Zn 1.29 2.58 -1.57; Ga 1.77 -2.30 1.64; Ga 1.44 1.97 2.32; Ga -1.28 3.16 -0.01; O -0.20 1.54 3.04; Zn 0.08 -0.34 3.54; O -1.63 -3.14 0.50"}, "hops": [{"top_eV": 2.99, "neighbours_at_the_top_Å": "O 2.07, O 2.11, O 2.11, O 2.14, O 2.16, O 2.16", "next_site_eV": 1.67, "neighbours_there_Å": "O 1.94, O 1.95, O 2.00, O 2.14, O 2.36, O 2.82", "guest_moves_Å": 3.2, "film's_largest_move_Å": 3.1, "lesser_sites_passed": 6}, {"top_eV": 2.32, "neighbours_at_the_top_Å": "O 1.95, O 1.99, O 2.09, O 2.21, O 2.22, O 2.61", "next_site_eV": 0.45, "neighbours_there_Å": "O 2.01, O 2.06, O 2.14, O 2.16, O 2.20, O 2.21", "guest_moves_Å": 2.7, "film's_largest_move_Å": 1.5, "lesser_sites_passed": 8}, {"top_eV": 2.26, "neighbours_at_the_top_Å": "O 1.93, O 2.10, O 2.12, O 2.17, O 2.31, O 2.77", "next_site_eV": 1.59, "neighbours_there_Å": "O 1.95, O 2.01, O 2.13, O 2.14, O 2.32, O 2.50", "guest_moves_Å": 2.3, "film's_largest_move_Å": 1.3, "lesser_sites_passed": 1}, {"top_eV": 2.24, "neighbours_at_the_top_Å": "O 1.99, O 2.03, O 2.09, O 2.16, O 2.20, O 2.47", "next_site_eV": 1.58, "neighbours_there_Å": "O 1.98, O 2.05, O 2.08, O 2.14, O 2.32, O 2.38", "guest_moves_Å": 0.3, "film's_largest_move_Å": 2.5, "lesser_sites_passed": 1}, {"top_eV": 2.27, "neighbours_at_the_top_Å": "O 1.94, O 1.97, O 2.03, O 2.36, O 2.37, O 2.79", "next_site_eV": 0.18, "neighbours_there_Å": "O 1.97, O 2.05, O 2.05, O 2.06, O 2.16", "guest_moves_Å": 1.9, "film's_largest_move_Å": 1.8, "lesser_sites_passed": 2}, {"top_eV": 1.08, "neighbours_at_the_top_Å": "O 1.96, O 2.01, O 2.04, O 2.11, O 2.17", "next_site_eV": 0.58, "neighbours_there_Å": "O 1.96, O 1.98, O 2.02, O 2.05", "guest_moves_Å": 1.0, "film's_largest_move_Å": 1.0, "lesser_sites_passed": 2}], "film's_bonds_changed_at_the_end": {"broken": {"Ga–O": 2, "In–O": 5, "Zn–O": 4}, "made": {"Ga–O": 3, "In–O": 5, "Zn–O": 3}}, "lasting_change_in_the_film_eV": -1.05}}, "cell 2": {"search": "10 paths that a learned potential proposed, 460 pulls and 21 bands met 254 sites and 63 converged saddles, in 24,308 force calls, of which the last 4,755 gained little or nothing. It had gone on from a lower site that was found after it first ended.", "barrier_eV": {"r²SCAN": 3.4, "r²SCAN+rVV10": 3.43, "PBEsol": 3.16, "HSE06": 3.31, "DD-PBE0": 3.32}, "r²SCAN": {"lowest_site": {"film's_bonds_changed": {"broken": {"Ga–O": 6, "In–O": 9, "Zn–O": 8}, "made": {"Ga–O": 6, "In–O": 13, "Zn–O": 8}}, "neighbours_Å": "O 2.05, O 2.05, O 2.11, O 2.12, O 2.15, O 2.42", "guest's_Bader_charge_e": 2.12, "cell's_moment_μB": 0, "film's_strain_energy_eV": 4.24, "atoms_within_3.6_Å_of_the_guest_xyz": "O -0.46 1.70 -1.03; O 1.35 -1.35 -0.76; O 1.31 1.02 1.30; O -1.87 0.38 0.92; O -1.35 -1.06 -1.30; O 0.09 -1.64 1.78; Ga -2.59 -1.13 0.09; Zn 0.04 -2.35 -1.95; Zn 1.65 -2.48 0.87; O 2.25 1.84 -1.27; Ga -2.06 2.50 -0.36; In 1.21 -0.28 3.04; Ga 2.87 1.55 0.42; Zn -1.63 0.22 -2.86; Zn 0.38 2.78 1.86; Ga 0.81 2.98 -1.36; Ga -1.99 1.27 2.56; Zn 3.08 -0.88 -1.44; O -1.52 2.85 1.47"}, "highest_top": {"distance_from_the_lowest_site_Å": 4.8, "film's_bonds_changed_since_then": {"broken": {"Ga–O": 6, "In–O": 10, "Zn–O": 9}, "made": {"Ga–O": 5, "In–O": 9, "Zn–O": 10}}, "neighbours_Å": "O 1.92, O 1.93, O 2.04, O 2.08, O 2.92", "guest's_Bader_charge_e": 2.04, "cell's_moment_μB": 0, "film's_strain_energy_eV": 5.78, "atoms_within_3.6_Å_of_the_guest_xyz": "O 1.29 -1.34 -0.46; O -1.52 -0.60 1.02; O -1.04 1.51 -0.88; O 1.46 1.48 0.07; O 0.41 -0.50 -2.85; Ga 0.11 2.93 -0.18; In -2.59 1.30 0.67; O 0.47 0.74 2.88; Zn -0.83 0.99 -2.79; In 0.12 -3.07 -0.47; Zn 2.04 1.25 2.01; O -0.81 2.80 1.46; Ga 2.93 1.09 -1.02; O -1.50 -2.48 -1.85; Zn -1.51 -0.94 3.00; Zn 3.14 -1.67 0.46"}, "hops": [{"top_eV": 2.37, "neighbours_at_the_top_Å": "O 1.95, O 2.03, O 2.09, O 2.23, O 2.23, O 2.86", "next_site_eV": 1.44, "neighbours_there_Å": "O 2.08, O 2.08, O 2.10, O 2.12, O 2.20, O 2.32", "guest_moves_Å": 2.9, "film's_largest_move_Å": 3.8, "lesser_sites_passed": 5}, {"top_eV": 2.37, "neighbours_at_the_top_Å": "O 2.01, O 2.04, O 2.06, O 2.15, O 2.37, O 2.85", "next_site_eV": 1.66, "neighbours_there_Å": "O 2.02, O 2.02, O 2.12, O 2.13, O 2.17, O 2.90", "guest_moves_Å": 1.5, "film's_largest_move_Å": 1.5}, {"top_eV": 3.4, "neighbours_at_the_top_Å": "O 1.92, O 1.93, O 2.04, O 2.08, O 2.92", "next_site_eV": 0.87, "neighbours_there_Å": "O 1.99, O 2.05, O 2.06, O 2.13, O 2.24, O 2.26", "guest_moves_Å": 4.4, "film's_largest_move_Å": 2.6, "lesser_sites_passed": 7}, {"top_eV": 2.82, "neighbours_at_the_top_Å": "O 1.98, O 2.02, O 2.06, O 2.11, O 2.21, O 2.65", "next_site_eV": 0.89, "neighbours_there_Å": "O 2.02, O 2.05, O 2.09, O 2.10, O 2.19, O 2.26", "guest_moves_Å": 0.1, "film's_largest_move_Å": 0.7, "lesser_sites_passed": 2}, {"top_eV": 3.36, "neighbours_at_the_top_Å": "O 1.94, O 2.00, O 2.06, O 2.12, O 2.61", "next_site_eV": 1.01, "neighbours_there_Å": "O 1.99, O 2.06, O 2.11, O 2.12, O 2.15, O 2.68", "guest_moves_Å": 2.9, "film's_largest_move_Å": 3.1, "lesser_sites_passed": 4}, {"top_eV": 3.05, "neighbours_at_the_top_Å": "O 1.93, O 1.99, O 2.01, O 2.14, O 2.51", "next_site_eV": 3.02, "neighbours_there_Å": "O 1.94, O 1.95, O 2.00, O 2.08, O 2.89, O 2.90", "guest_moves_Å": 2.6, "film's_largest_move_Å": 1.0, "lesser_sites_passed": 1}], "film's_bonds_changed_at_the_end": {"broken": {"Ga–O": 6, "In–O": 12, "Zn–O": 9}, "made": {"Ga–O": 7, "In–O": 6, "Zn–O": 12}}, "lasting_change_in_the_film_eV": 0.03}}, "cell 3": {"search": "11 paths that a learned potential proposed, 1002 pulls and 31 bands met 425 sites and 94 converged saddles, in 41,675 force calls, of which the last 5,075 gained little or nothing. It had gone on from a lower site that was found after it first ended.", "barrier_eV": {"r²SCAN": 2.81, "r²SCAN+rVV10": 2.77, "PBEsol": 2.54, "HSE06": 3.02, "DD-PBE0": 3.04}, "r²SCAN": {"lowest_site": {"film's_bonds_changed": {"broken": {"Ga–O": 6, "In–O": 4, "Zn–O": 5}, "made": {"Ga–O": 2, "In–O": 5, "Zn–O": 6}}, "neighbours_Å": "O 2.05, O 2.08, O 2.11, O 2.12, O 2.12, O 2.41", "guest's_Bader_charge_e": 2.1, "cell's_moment_μB": 0, "film's_strain_energy_eV": 4.29, "atoms_within_3.6_Å_of_the_guest_xyz": "O -1.07 1.43 1.01; O 1.55 0.51 1.29; O -1.61 -0.86 -1.05; O 0.14 1.38 -1.60; O -0.36 -1.49 1.47; O 0.85 -1.92 -1.18; Zn -1.29 2.36 -0.64; Zn 0.60 2.25 1.79; In -0.94 -2.85 -0.17; In -0.82 -0.45 -3.01; In 1.35 -1.31 2.62; Ga 3.22 -0.07 0.72; Zn -2.11 -1.33 2.43; O 1.29 -0.23 -3.34"}, "highest_top": {"distance_from_the_lowest_site_Å": 8.4, "film's_bonds_changed_since_then": {"broken": {"Ga–O": 3, "In–O": 4, "Zn–O": 12}, "made": {"Ga–O": 5, "In–O": 2, "Zn–O": 8}}, "neighbours_Å": "O 1.96, O 1.97, O 2.07, O 2.12, O 2.39", "guest's_Bader_charge_e": 2.1, "cell's_moment_μB": 0, "film's_strain_energy_eV": 6.64, "atoms_within_3.6_Å_of_the_guest_xyz": "O 0.23 -0.96 -1.70; O 1.20 -0.20 1.54; O -2.00 0.13 -0.52; O 1.50 1.45 -0.39; O -0.99 -1.79 1.24; Ga -1.68 -0.94 -2.04; Ga -2.54 -0.93 1.00; Ga 2.84 0.56 0.72; O -1.26 2.82 -0.29; O -2.42 0.66 2.04; Ga -2.46 2.02 0.78; Zn 0.82 0.30 -3.17; Zn 1.57 -1.70 2.61"}, "hops": [{"top_eV": 2.32, "neighbours_at_the_top_Å": "O 1.93, O 1.96, O 2.01, O 2.31, O 2.66", "next_site_eV": 0.09, "neighbours_there_Å": "O 2.06, O 2.07, O 2.10, O 2.23, O 2.27, O 2.29", "guest_moves_Å": 4.3, "film's_largest_move_Å": 3.0, "lesser_sites_passed": 5}, {"top_eV": 1.66, "top_is": "a site with next to no barrier beside it", "neighbours_at_the_top_Å": "O 2.01, O 2.05, O 2.06, O 2.19, O 2.96", "next_site_eV": 0.38, "neighbours_there_Å": "O 2.02, O 2.05, O 2.10, O 2.21, O 2.31", "guest_moves_Å": 0.6, "film's_largest_move_Å": 1.1, "lesser_sites_passed": 5}, {"top_eV": 2.79, "neighbours_at_the_top_Å": "O 1.92, O 1.96, O 2.02, O 2.14, O 2.20", "next_site_eV": 1.29, "neighbours_there_Å": "O 1.96, O 2.05, O 2.07, O 2.08, O 2.11", "guest_moves_Å": 3.5, "film's_largest_move_Å": 3.9, "lesser_sites_passed": 13}, {"top_eV": 2.73, "neighbours_at_the_top_Å": "O 2.05, O 2.05, O 2.06, O 2.06, O 2.15, O 2.91", "next_site_eV": 1.37, "neighbours_there_Å": "O 1.98, O 2.04, O 2.05, O 2.09, O 2.17", "guest_moves_Å": 0.3, "film's_largest_move_Å": 4.5, "lesser_sites_passed": 5}, {"top_eV": 2.81, "neighbours_at_the_top_Å": "O 1.96, O 1.97, O 2.07, O 2.12, O 2.39", "next_site_eV": 1.41, "neighbours_there_Å": "O 2.05, O 2.10, O 2.13, O 2.14, O 2.15, O 2.31", "guest_moves_Å": 2.9, "film's_largest_move_Å": 2.7, "lesser_sites_passed": 6}, {"top_eV": 2.51, "neighbours_at_the_top_Å": "O 1.95, O 2.02, O 2.02, O 2.36, O 2.36, O 2.77, O 2.92", "next_site_eV": 1.59, "neighbours_there_Å": "O 1.99, O 2.03, O 2.06, O 2.08, O 2.20, O 2.78", "guest_moves_Å": 2.2, "film's_largest_move_Å": 1.4, "lesser_sites_passed": 3}], "film's_bonds_changed_at_the_end": {"broken": {"Ga–O": 3, "In–O": 4, "Zn–O": 7}, "made": {"Ga–O": 6, "In–O": 4, "Zn–O": 6}}, "lasting_change_in_the_film_eV": -0.12}}}, "doubts": ["Some of these results are doubtful; see the notes after them."], "notes_on_the_results": {"doubts": ["In the single step over the highest top in cell 1, one of the film's atoms moves 2.0 Å, and the guest only 0.3 Å. That may be what frees the guest, or a lower chain may avoid it.", "In cell 3 the guest leaves the film damaged, so a lower way probably exists, which may be a collective one."]}, "run_times": ["further relaxations at one charge, in r²SCAN at the searches' cutoff, in our DFT code, 3 runs (106 atoms): 825 to 1,855 s each on 8 vCPUs (AMD EPYC, Intel Xeon).", "a stretch of the search for hops, in r²SCAN at the searches' cutoff, in our DFT code, 13 runs (106 atoms): 510 to 8,549 s each on 16 vCPUs (AMD EPYC, AMD EPYC 9755, Intel Xeon).", "searches for saddles and their ends with a learned potential, and not DFT, 10 runs (106 atoms): 548 to 839 s each on one shared H100.", "saddles from proposed paths, in r²SCAN at the searches' cutoff, in our DFT code, 3 runs (106 atoms): 2,085 to 9,516 s each on 8 vCPUs (AMD EPYC, Intel Xeon).", "bands that could complete a lower chain, in r²SCAN at the searches' cutoff, in our DFT code, 5 runs (106 atoms): 35 to 65 s each on one H100.", "a stretch of the search for hops, in r²SCAN at the searches' cutoff, in our DFT code, 8 runs (106 atoms): 338 to 1,289 s each on one H100.", "single points in r²SCAN, with the search for lower states, in our DFT code, 14 runs (105 to 106 atoms): 112 to 688 s each on 8 vCPUs (AMD EPYC, AMD EPYC 9755, Intel Xeon 6975P-C).", "single points in r²SCAN, then r²SCAN+rVV10, then PBEsol, with the search for lower states, in our DFT code, 8 runs (106 atoms): 118 to 284 s each on 8 vCPUs (AMD EPYC, AMD EPYC 9755, Intel Xeon).", "single points in HSE06, then DD-PBE0, with the search for lower states, in our DFT code (106 atoms): 148 s on 16 vCPUs (AMD EPYC).", "single points in HSE06, then DD-PBE0, with the search for lower states, in our DFT code, 7 runs (106 atoms): 16 to 56 s each on one H100.", "relaxations of the film with the guest taken out, in r²SCAN at the searches' cutoff, in our DFT code, 5 runs (105 atoms): 277 to 414 s each on 4 vCPUs (AMD EPYC 9755, Intel Xeon).", "saddles from proposed paths, in r²SCAN at the searches' cutoff, in our DFT code, 2 runs (106 atoms): 97 to 101 s each on one H100."]}